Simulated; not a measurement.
{"formula": "La3MnGaS7", "space_group": "P6_3", "property": "surface energy and band edges", "of": {"face": "(1 0 -1 0)", "termination": "S, with S at 0.57 Å and La at 0.95 Å beneath it as cut"}, "method": {"name": "r²SCAN on a slab, with HSE06 for the band edges that are marked so", "program": "dft", "known_error": "Magnets with a gap are untested, and on ten faces of other crystals ionisation energies were on average 0.8 eV too low in r²SCAN and 0.4 eV off in HSE06, and up to 1.7 and 1.1 too low."}, "notes": ["The slab was started in the crystal's magnetic order, and no other was tried at the face.", "The band edges are the crystal's own, and leave out the face's states in the gap.", "The moments are sizes, for each element's outermost atoms, however deep those lie. Each is within a sphere whose radius is about 0.4 of its atom's shortest bond, so a change in that bond at the face changes the value by that alone.", "The cut breaks 12.8 La–S (2.87 to 3.04 Å) bonds per nm², for the two new faces together.", "The slab's atoms weren't shaken in DFT, so any distortion that orders the orbitals at the face may have been missed. In our tests with a U on six faces whose ions have a choice of orbitals, shaking lowered two surface energies, by 12 and 23%.", "The slab is bare and stoichiometric. A learned potential (PET-OMat) chose its cut and starting positions, from which r²SCAN relaxed it, with its middle held. A reconstruction may have been missed.", "The remaining notes are on the crystal's structure and ground state.", "r²SCAN can choose the wrong magnetic order, or give one to a crystal that really has none."], "caution": "Some of these results are doubtful; see the notes after them.", "values": {"surface_energy_J_per_m2": 0.81, "ionisation_energy_eV": 5.67, "electron_affinity_eV": 3.56, "ionisation_energy_hse06_eV": 6.27, "electron_affinity_hse06_eV": 3.24, "gap_at_face_eV": 1.84, "filled_surface_states_above_valence_top_eV": 0.26, "tensile_surface_stress_averaged_over_directions_N_per_m": 1.1, "outer_atoms_move_out_from_slab_middle_A": {"S": -0.12}, "moment_within_spheres_of_topmost_atoms_μB": {"Mn": 4.2}, "their_moment_within_spheres_in_the_crystal_μB": {"Mn": 4.24}}, "structure": {"cell": {"a": 10.266, "c": 6.068}, "sites": [["La", "6c", 0.1394, 0.3748, 0], ["Mn", "2a", 0, 0, 0.2186], ["Ga", "2b", "1/3", "2/3", 0.5814], ["S", "2b", "1/3", "2/3", 0.2131], ["S", "6c", 0.0883, 0.2334, 0.4602], ["S", "6c", 0.1003, 0.5823, 0.7291]], "relaxed_in": "r²SCAN", "starting_structure": "a measured one from the Crystallography Open Database", "slab": {"atoms": 72, "thickness_A": 26.7, "surface_cell": {"a": 6.07, "b": 10.27, "gamma": 90.0}}}, "ground_state": {"method": "r²SCAN", "program": "dft", "energy_above_hull_meV_per_atom": 0, "magnetic_order": "antiferromagnetic"}, "notes_on_the_results": {"notes": ["Those differ slightly, which adds to the error of any difference between the runs, and can by itself fail a check.", "Another cut of this face gives 0.76 J/m².", "The remaining notes are on the crystal's structure and ground state.", "Without a U, the gap in r²SCAN of a compound with moments on an open d shell can be several times too narrow."]}, "run_times": {"this_property": ["The learned potential PET-OMat, first guess at the structure, which DFT may not use (24 atoms): 9 s on 4 vCPUs (Intel Xeon).", "The learned potential PET-OMat, screening and relaxations of candidate slabs, 6 runs: from 1.9 min (at most 96 atoms, 1 face) to 7.9 min (at most 96 atoms, 12 faces) on 16 vCPUs (AMD EPYC), summing to 21 min.", "r²SCAN single point, 12 runs (spin-polarised): from 27 s (24 atoms, 28 k-points) to 5.4 min (24 atoms, 425 k-points) on 16 vCPUs (AMD EPYC), summing to 23 min.", "r²SCAN single point (120 atoms, 25 k-points, spin-polarised, cell with vacuum): 23 min on 32 vCPUs (Intel Xeon).", "r²SCAN single point, 2 runs (24 atoms, spin-polarised): 37 s (16 k-points) and 97 s (24 k-points) on 4 vCPUs (AMD EPYC).", "r²SCAN relaxation in a fixed cell, 4 runs (6 k-points, spin-polarised, cell with vacuum): from 94 s (48 atoms, 6 steps) to 2.3 min (72 atoms, 6 steps) on 16 vCPUs, summing to 8.2 min.", "r²SCAN single point with band energies, 2 runs (72 atoms, 8 k-points, bands at 17 k-points, spin-polarised, cell with vacuum): 4.3 to 4.5 min each on 16 vCPUs (AMD EPYC).", "r²SCAN single point with band energies (24 atoms, 16 k-points, bands at 1 k-point, spin-polarised): 44 s on 4 vCPUs (AMD EPYC).", "HSE06 single point with band energies (24 atoms, 16 k-points, bands at 2 k-points, spin-polarised): 2.1 min on 16 vCPUs (AMD EPYC).", "HSE06 single point (48 atoms, 4 k-points, spin-polarised, cell with vacuum): 56 min on 16 vCPUs (AMD EPYC).", "HSE06 single point, 2 runs (spin-polarised, cell with vacuum): 3.1 min (48 atoms, 4 k-points) and 3.4 min (72 atoms, 2 k-points) on 16 vCPUs (AMD EPYC).", "r²SCAN relaxation in a fixed cell, 2 runs (3 k-points, spin-polarised, cell with vacuum): 2.0 min (96 atoms, 5 steps) and 2.9 min (72 atoms, 11 steps) on 16 vCPUs (AMD EPYC).", "r²SCAN single point, 7 runs (spin-polarised): from 29 s (24 atoms, 40 k-points) to 4.5 min (24 atoms, 390 k-points) on 16 vCPUs (AMD EPYC), summing to 16 min.", "r²SCAN single point (24 atoms, 20 k-points, spin-polarised): 84 s on 4 vCPUs (Intel Xeon).", "r²SCAN single point, 2 runs (96 atoms, 30 k-points, spin-polarised, cell with vacuum): 8.2 to 8.7 min each on 32 vCPUs (AMD EPYC).", "r²SCAN single point with band energies (96 atoms, 8 k-points, bands at 17 k-points, spin-polarised, cell with vacuum): 9.7 min on 16 vCPUs (AMD EPYC).", "Together these used 63 vCPU-hours.", "These runs were for 7 cuts of its faces together."]}}